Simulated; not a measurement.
{"material": "amorphous TeO₂", "defect": "V in place of Te", "method": "These results are calculated by density functional theory, in the hybrid HSE06 unless a key names another functional. The film is modelled by 6 periodic cells, with no surface, which were chosen from 8 for a low energy and a wide gap. First the learned potential PET-MAD-S 1.6 quenched them from the melt at about 50 K/ps, with springs to keep hot anions from pairing. r²SCAN then aged each by keeping whichever of over 100 local disturbances lowered it, and r²SCAN+rVV10 relaxed it to zero stress. Plain r²SCAN then relaxed its atoms once more. Each site is a random Te atom of a cell. The film only relaxes about the defect, and isn't melted or annealed with it, so an impurity that was there during growth may be bonded otherwise. Our plane-wave PAW DFT code relaxed each charge at fixed volume and spin, first in r²SCAN (500 eV) from distorted starts and from the neighbouring charges' structures, and then in HSE06 (450 eV) from the best of those, at Γ. Spin–orbit coupling and zero-point motion are left out. Charged cells have Kumagai and Oba's correction, and vertical levels that of Gake et al., both in our own code, with the film's dielectric constants from perturbation theory in r²SCAN, at Γ in one to three of its cells.", "known_error": "In our tests, mostly on vacancies, H and main-group guests in oxides and nitrides, a site's thermodynamic level in HSE06 moved by 0.05 eV in VASP at the same structures (root mean square), by 0.2 in a cell four times as large, and by 0.2 with 60% more starts, which moved a mean of six sites by 0.1. Most hardly moved, and a few by 1 eV or more. Those starts moved HSE06's vertical levels by 0.4 eV, and formation energies in both HSE06 and r²SCAN by 0.2, apart from two sites in Si₃N₄. Where we compared them, HSE06's gaps of such cells lay from about 1.5 eV under measured ones (SiO₂ and AlN) to about 1 over (Nb₂O₅), so whether a level near an edge is in a real film's gap isn't settled.", "check_against_measurements": "In HSE06, eleven vertical levels in amorphous oxides were 0.9 eV from measured absorption, photoemission and detrapping energies (root mean square), which misses our bar of 0.6, though an absorption also has the attraction that these leave out. The error in a change was 1.2 eV, against 2.1 for predicting none. HSE06's thermodynamic levels in two silicate glasses failed against redox potentials in melts: under 80% of pairs were in order, and changes were worse than predicting none. A melt compensates each charge and these cells don't, and the errors follow the defect's charge, by about 1 eV for each unit.", "definitions": "A level is the Fermi level at which two relaxed charges are equal in energy, whatever barrier lies between them. A vertical level keeps the atoms of its first charge, and has no attraction between electron and hole. Each method's edges are its own highest filled and lowest empty levels of the same cell with nothing added. They can be tail states, and they and the film's own traps can lie on the miscoordinated atoms that a fast quench leaves. U is the level at which a charge gains an electron less that at which it loses one. It is given only at sites where every carrier is on or beside the defect, and the spin on the V changes in both steps with no bond between anions made or broken, so its mean needn't be the difference of the mean levels. A carrier counts as spread if under about half of it lies in a sphere of 15 atoms' volume. So small a cell can't hold a shallow, hydrogen-like state. A state with no unpaired electron is spin-restricted. Each method has its own state of each charge, which is the lowest that it found, except that one with a spread carrier has to be 0.7 eV lower to count, and one with a carrier trapped elsewhere 0.5 eV. Charges that weren't tried can be lower, as the film itself can trap further carriers. A bond is any contact within 0.45 Å of the covalent radii's sum that no third atom bridges at over 80°. Formation energies have the Fermi level at the method's own valence edge, and exchange atoms with bcc V and trigonal Te. They leave out what the glass itself gained, where undoing the defect shows a gain. If the V held all the change, its formal valence would be the charge plus 4. An atom's spin or share is that in its Voronoi cell.", "charges_tried": ["+1", "0", "−1", "−2"], "site": "6 of 6", "place_angstrom": [1.81, 8.01, 5.26], "bonds_of_the_Te_that_was_there_in_r2scan": "O at 1.95, O at 1.96, O at 2.15, O at 2.21 Å", "the_host_cells_atoms_by_number_of_bonds_in_r2scan": {"O": {"1": 6, "2": 59, "3": 3}, "Te": {"3": 7, "4": 23, "5": 4}}, "structure_before_relaxing_made_from_the_r2scan_host": {"lattice_angstrom": [[11.893, 0.335, 0.009], [0.335, 11.0, 0.235], [0.012, 0.231, 12.333]], "positions_angstrom": {"O1": [7.55, 8.55, 1.08], "O2": [6.77, 0.76, 7.57], "O3": [0.49, 6.57, 5.17], "O4": [11.77, 10.83, 11.58], "O5": [7.14, 11.31, 1.65], "O6": [11.79, 1.25, 8.59], "O7": [9.92, 4.62, 5.18], "O8": [5.36, 3.52, 10.26], "O9": [9.12, 1.61, 8.93], "O10": [6.45, 7.18, 3.12], "O11": [2.31, 1.28, 10.06], "O12": [8.0, 2.45, 2.32], "O13": [5.99, 5.73, 5.47], "O14": [1.18, 7.8, 7.3], "O15": [2.62, 2.95, 5.1], "O16": [5.87, 5.89, 0.74], "O17": [2.37, 4.57, 7.22], "O18": [4.67, 8.47, 11.64], "O19": [0.33, 5.23, 8.66], "O20": [9.49, 1.94, 4.45], "O21": [5.15, 10.5, 9.87], "O22": [4.75, 3.03, 7.01], "O23": [12.02, 5.08, 3.08], "O24": [9.6, 10.71, 3.03], "O25": [7.17, 8.66, 9.95], "O26": [8.67, 8.79, 7.75], "O27": [10.53, 3.58, 7.85], "O28": [7.69, 4.19, 4.2], "O29": [2.49, 6.7, 11.8], "O30": [4.27, 6.38, 3.49], "O31": [3.87, 4.59, 1.78], "O32": [3.88, 9.08, 4.12], "O33": [2.95, 2.08, 1.41], "O34": [7.34, 9.42, 3.81], "O35": [8.97, 10.5, 5.77], "O36": [11.97, 7.04, 1.03], "O37": [1.68, 7.37, 3.15], "O38": [3.4, 7.02, 5.8], "O39": [10.39, 8.61, 10.47], "O40": [5.71, 2.93, 1.18], "O41": [11.02, 10.19, 7.47], "O42": [11.5, 9.58, 4.54], "O43": [5.98, 11.1, 5.32], "O44": [7.02, 6.63, 7.92], "O45": [2.05, 9.34, 12.25], "O46": [8.48, 6.97, 4.86], "O47": [4.93, 9.66, 1.68], "O48": [6.75, 1.27, 10.22], "O49": [10.68, 5.1, 12.23], "O50": [0.17, 1.71, 5.9], "O51": [1.97, 10.31, 7.0], "O52": [6.76, 5.85, 10.38], "O53": [2.38, 4.11, 10.01], "O54": [2.14, 0.41, 4.41], "O55": [8.4, 6.03, 1.86], "O56": [5.5, 9.28, 7.5], "O57": [9.94, 6.26, 7.27], "O58": [1.45, 4.14, 0.64], "O59": [4.45, 5.66, 8.64], "O60": [4.56, 1.49, 11.74], "O61": [11.83, 10.4, 1.81], "O62": [11.96, 3.03, 10.88], "O63": [12.06, 2.37, 2.12], "O64": [8.02, 4.12, -0.04], "O65": [9.77, 2.14, 0.13], "O66": [2.4, 10.34, 2.27], "O67": [8.94, 10.88, 11.44], "O68": [3.01, 8.86, 9.11], "Te69": [5.48, 11.16, 7.09], "Te70": [7.69, 6.2, 12.4], "Te71": [3.32, 7.79, 0.53], "Te72": [5.19, 7.44, 4.88], "Te73": [11.39, 11.17, 3.56], "Te74": [8.03, 11.14, 4.19], "Te75": [7.47, 2.13, 0.58], "Te76": [11.85, 6.94, 3.16], "Te77": [4.01, 3.16, 0.29], "Te78": [0.59, 5.75, 12.0], "Te79": [1.16, 2.48, 9.3], "Te80": [8.04, 5.36, 5.77], "Te81": [1.28, 10.76, 0.58], "Te82": [9.39, 3.54, 3.5], "Te83": [11.35, 5.13, 6.92], "Te84": [6.1, 4.81, 8.95], "Te85": [4.83, 1.62, 9.88], "Te86": [1.46, 3.27, 2.43], "Te87": [3.81, 4.18, 5.95], "Te88": [10.31, 9.65, 11.97], "Te89": [1.27, 9.33, 8.45], "Te90": [10.04, 9.01, 6.4], "Te91": [10.11, 3.62, 11.16], "Te92": [8.23, 7.83, 2.92], "Te93": [4.98, 8.68, 9.41], "Te94": [2.32, 5.6, 8.85], "Te95": [10.45, 1.68, 7.33], "Te96": [3.95, 10.72, 3.24], "Te97": [8.3, 7.42, 9.07], "Te98": [8.28, 11.15, 9.47], "Te99": [6.38, 9.96, 0.51], "Te100": [1.98, 1.24, 6.09], "Te101": [5.51, 5.2, 2.56], "V102": [1.81, 8.01, 5.26]}}, "gap_in_hse06_ev": 3.91, "gap_in_r2scan_ev": 3.09, "levels": [{"charges": "+1/0", "above_valence_edge_in_hse06_ev": 1.46, "below_conduction_edge_in_hse06_ev": 2.45, "above_valence_edge_in_r2scan_ev": 1.35}, {"charges": "0/−1", "above_valence_edge_in_hse06_ev": 2.03, "below_conduction_edge_in_hse06_ev": 1.88, "above_valence_edge_in_r2scan_ev": 1.84}, {"charges": "−1/−2", "above_valence_edge_in_hse06_ev": 2.75, "below_conduction_edge_in_hse06_ev": 1.15, "above_valence_edge_in_r2scan_ev": 1.93, "notes_on_hse06": ["Here a carrier lies mainly on the film's atoms beyond the defect's first neighbours at charge −2, in a trap that the film has anyway or that the defect made."]}], "vertical_levels": [{"from_charge": "0", "to_charge": "+1", "above_valence_edge_in_hse06_ev": 0.26, "below_conduction_edge_in_hse06_ev": 3.65}, {"from_charge": "0", "to_charge": "−1", "above_valence_edge_in_hse06_ev": 3.46, "below_conduction_edge_in_hse06_ev": 0.45}, {"from_charge": "−1", "to_charge": "0", "above_valence_edge_in_hse06_ev": 0.75, "below_conduction_edge_in_hse06_ev": 3.16}], "u_by_charge_in_hse06_ev": {"0": 0.57}, "states_in_hse06": [{"charge": "+1", "unpaired_electrons": 0, "lowest_of_the_charges_tried_at_fermi_levels": "below 1.46 eV", "formation_energy_in_r2scan_ev": -5.71, "correction_included_in_hse06_ev": -0.06, "bonds_of_the_added_V": "O at 1.63, O at 1.65, O at 1.74, O at 1.80 Å", "other_minima": [{"uncorrected_energy_over_this_in_hse06_ev": 0.1, "unpaired_electrons": 0}], "unpaired_electrons_tried_in_either_method": [0], "starts": {"HSE06": 2, "r²SCAN": 11}, "largest_force_ev_per_angstrom": 0.012, "relaxed_positions_of_atoms_that_moved_over_0.15_angstrom": {"O1": [7.4, 8.54, 1.07], "O2": [6.69, 0.73, 7.44], "O3": [1.38, 8.65, 6.96], "O4": [11.67, 10.37, 11.58], "O6": [11.47, 1.36, 8.84], "O7": [9.92, 4.39, 5.25], "O8": [5.24, 3.63, 10.28], "O9": [8.9, 1.83, 8.5], "O11": [2.94, 2.48, 10.48], "O12": [8.16, 2.45, 2.22], "O13": [5.98, 5.99, 5.5], "O14": [2.35, 11.2, 7.9], "O15": [2.68, 3.34, 5.32], "O16": [5.67, 5.71, 0.8], "O17": [2.24, 4.5, 7.67], "O18": [4.85, 8.45, 11.5], "O19": [0.16, 6.07, 8.14], "O20": [9.71, 1.97, 4.17], "O21": [5.48, 10.36, 9.5], "O22": [4.54, 2.83, 7.33], "O23": [11.96, 5.7, 3.23], "O24": [9.51, 10.55, 3.19], "O25": [7.31, 8.53, 9.86], "O26": [8.79, 8.71, 7.62], "O27": [10.85, 3.77, 7.87], "O29": [2.75, 6.56, 11.66], "O30": [4.16, 6.25, 3.45], "O31": [3.88, 4.13, 2.04], "O32": [3.04, 9.68, 5.06], "O33": [3.17, 1.57, 1.43], "O34": [7.22, 9.25, 3.84], "O35": [8.72, 10.56, 5.8], "O36": [13.29, 7.23, 1.56], "O37": [1.06, 7.78, 4.26], "O39": [10.09, 8.58, 10.24], "O40": [5.86, 2.89, 1.17], "O41": [10.66, 10.61, 7.69], "O42": [11.46, 10.66, 5.1], "O44": [7.16, 6.49, 8.05], "O45": [2.2, 9.17, 12.11], "O46": [8.61, 6.77, 4.61], "O47": [4.88, 9.86, 1.54], "O48": [6.82, 1.54, 10.04], "O49": [10.95, 5.1, 11.87], "O50": [0.45, 1.92, 5.95], "O51": [2.01, 11.22, 10.43], "O52": [6.39, 5.91, 10.5], "O53": [1.34, 4.94, 10.27], "O54": [2.0, 1.19, 3.72], "O55": [8.25, 5.96, 1.77], "O56": [5.65, 9.04, 7.31], "O57": [9.79, 6.18, 6.96], "O58": [1.42, 4.24, 0.75], "O59": [4.6, 5.45, 8.3], "O60": [4.9, 1.46, 11.75], "O61": [11.93, 9.6, 1.83], "O62": [12.2, 2.73, 11.08], "O63": [11.67, 3.09, 2.57], "O64": [7.96, 4.11, -0.19], "O66": [2.39, 10.06, 2.28], "O68": [3.18, 8.82, 9.17], "Te69": [5.41, 10.91, 7.13], "Te70": [7.45, 6.12, 12.3], "Te71": [3.53, 7.7, 0.39], "Te72": [5.12, 7.41, 4.72], "Te73": [11.06, 11.55, 3.54], "Te74": [7.72, 11.0, 4.22], "Te75": [7.59, 2.12, 0.48], "Te76": [11.96, 7.67, 2.76], "Te77": [4.11, 2.87, 0.39], "Te78": [0.85, 5.86, 11.95], "Te79": [1.35, 1.97, 9.5], "Te81": [1.12, 10.27, 0.6], "Te82": [9.34, 3.65, 3.28], "Te83": [11.3, 5.13, 6.65], "Te84": [6.25, 4.85, 8.98], "Te85": [4.77, 1.85, 9.87], "Te86": [1.17, 3.9, 2.69], "Te87": [3.89, 4.35, 6.58], "Te88": [10.02, 9.48, 11.83], "Te89": [1.65, 9.87, 8.97], "Te90": [10.15, 9.44, 6.36], "Te91": [10.43, 3.47, 11.1], "Te92": [8.14, 7.72, 2.79], "Te93": [5.27, 8.52, 9.32], "Te94": [1.9, 6.0, 8.78], "Te96": [3.73, 11.13, 2.95], "Te97": [8.58, 7.43, 8.99], "Te98": [8.13, 11.34, 9.25], "Te100": [2.19, 1.49, 5.62], "Te101": [5.43, 5.02, 2.62], "V102": [2.18, 8.38, 5.54]}}, {"charge": "0", "unpaired_electrons": 1, "carriers": "on or beside the defect", "lowest_of_the_charges_tried_at_fermi_levels": "above 1.46 eV and below 2.03 eV", "formation_energy_in_r2scan_ev": -4.35, "bonds_of_the_added_V": "O at 1.67, O at 1.91, O at 1.94, O at 1.96, O at 2.00 Å", "atoms_with_most_spin": [{"atom": "V102", "spin": 0.98}], "unpaired_electrons_tried_in_either_method": [1], "starts": {"HSE06": 2, "r²SCAN": 14}, "largest_force_ev_per_angstrom": 0.051, "relaxed_positions_of_atoms_that_moved_over_0.15_angstrom": {"O1": [7.64, 8.49, 1.19], "O2": [6.63, 1.19, 7.61], "O3": [1.48, 6.74, 4.61], "O4": [11.83, 10.6, 11.57], "O7": [9.88, 4.4, 5.35], "O8": [5.34, 3.53, 10.1], "O9": [9.19, 1.44, 8.88], "O10": [6.6, 7.03, 3.12], "O14": [1.37, 7.92, 7.08], "O15": [2.32, 3.18, 5.19], "O17": [2.24, 4.87, 7.21], "O18": [4.55, 8.21, 11.28], "O19": [0.21, 5.38, 8.63], "O20": [9.39, 1.81, 4.5], "O21": [5.25, 10.48, 10.01], "O22": [4.52, 3.35, 6.95], "O23": [11.99, 5.33, 3.03], "O24": [10.18, 10.16, 3.89], "O26": [9.14, 8.84, 8.1], "O27": [10.71, 3.56, 7.87], "O29": [2.08, 6.84, 11.61], "O31": [3.89, 4.72, 1.67], "O32": [3.56, 9.09, 4.33], "O33": [2.85, 2.22, 1.32], "O34": [7.63, 9.22, 3.96], "O35": [8.69, 10.52, 6.06], "O36": [11.43, 6.99, 0.92], "O37": [1.9, 7.21, 2.03], "O38": [3.71, 7.22, 6.04], "O39": [10.56, 8.2, 10.78], "O41": [11.15, 10.38, 7.11], "O42": [12.64, 9.51, 4.51], "O43": [6.44, 11.47, 5.07], "O44": [7.17, 6.86, 7.61], "O45": [2.33, 9.48, 12.33], "O46": [8.59, 6.81, 4.87], "O47": [4.9, 9.45, 1.85], "O49": [10.38, 5.04, 11.99], "O51": [2.17, 10.37, 6.84], "O52": [6.86, 5.79, 10.05], "O53": [2.23, 4.22, 9.97], "O54": [2.38, 0.71, 4.41], "O55": [8.52, 5.81, 1.84], "O56": [5.75, 9.65, 7.25], "O57": [9.8, 6.15, 7.25], "O58": [1.18, 4.3, 0.57], "O59": [4.29, 5.8, 8.83], "O62": [11.85, 3.04, 10.76], "O63": [11.98, 2.54, 2.24], "O64": [7.84, 3.96, -0.17], "O65": [9.69, 2.01, -0.03], "O66": [2.28, 10.54, 2.37], "O67": [9.0, 10.62, 11.15], "O68": [3.0, 9.07, 9.14], "Te69": [5.65, 11.41, 6.79], "Te70": [7.81, 6.05, 12.45], "Te71": [3.2, 7.58, 0.38], "Te73": [11.89, 10.98, 3.7], "Te74": [8.27, 11.03, 4.24], "Te76": [12.18, 7.18, 2.83], "Te78": [0.2, 5.8, 11.86], "Te82": [9.36, 3.44, 3.61], "Te84": [5.87, 4.79, 8.78], "Te86": [1.36, 3.48, 2.35], "Te87": [3.56, 4.45, 5.87], "Te89": [1.37, 9.41, 8.25], "Te90": [9.95, 9.13, 6.45], "Te91": [9.96, 3.46, 10.98], "Te92": [8.36, 7.66, 3.0], "Te94": [2.18, 5.77, 8.9], "Te97": [8.21, 7.26, 9.08], "Te99": [6.35, 9.8, 0.7], "Te100": [2.01, 1.38, 6.11], "V102": [2.16, 8.08, 5.32]}}, {"charge": "−1", "unpaired_electrons": 2, "carriers": "on or beside the defect", "lowest_of_the_charges_tried_at_fermi_levels": "above 2.03 eV and below 2.75 eV", "formation_energy_in_r2scan_ev": -2.52, "correction_included_in_hse06_ev": 0.14, "bonds_of_the_added_V": "O at 1.91, O at 1.99, O at 2.04, O at 2.07, O at 2.09, O at 2.20 Å", "atoms_with_most_spin": [{"atom": "V102", "spin": 1.84}], "unpaired_electrons_tried_in_either_method": [0, 2], "starts": {"HSE06": 1, "r²SCAN": 22}, "largest_force_ev_per_angstrom": 0.038, "relaxed_positions_of_atoms_that_moved_over_0.15_angstrom": {"O1": [7.66, 8.51, 1.17], "O2": [6.63, 1.14, 7.63], "O3": [1.38, 6.79, 4.71], "O4": [11.86, 10.61, 11.55], "O7": [9.89, 4.45, 5.33], "O9": [9.18, 1.45, 8.89], "O10": [6.6, 7.06, 3.1], "O15": [2.25, 3.13, 5.32], "O17": [2.23, 4.93, 7.23], "O18": [4.59, 8.24, 11.36], "O22": [4.49, 3.38, 6.99], "O23": [12.0, 5.41, 3.06], "O24": [10.13, 10.22, 3.8], "O26": [9.02, 8.82, 8.04], "O27": [10.68, 3.54, 7.83], "O29": [2.16, 6.8, 11.7], "O31": [3.91, 4.76, 1.68], "O32": [3.66, 9.16, 4.31], "O33": [2.89, 2.23, 1.42], "O34": [7.62, 9.26, 3.93], "O35": [8.72, 10.54, 6.03], "O36": [11.45, 7.09, 0.82], "O37": [1.91, 7.27, 2.09], "O38": [3.73, 7.22, 6.09], "O39": [10.54, 8.31, 10.61], "O41": [11.11, 10.33, 7.2], "O42": [12.58, 9.57, 4.45], "O43": [6.41, 11.48, 5.08], "O44": [7.13, 6.81, 7.66], "O45": [2.32, 9.44, 12.33], "O47": [4.93, 9.49, 1.81], "O49": [10.38, 5.06, 11.96], "O50": [0.14, 1.5, 5.81], "O51": [2.13, 10.12, 6.77], "O52": [6.84, 5.8, 10.09], "O54": [2.38, 0.7, 4.39], "O55": [8.53, 5.82, 1.85], "O56": [5.76, 9.59, 7.21], "O58": [1.15, 4.3, 0.62], "O59": [4.27, 5.82, 8.9], "O62": [11.87, 3.03, 10.75], "O63": [11.95, 2.66, 2.38], "O64": [7.85, 3.98, -0.17], "O65": [9.71, 2.05, -0.04], "O66": [2.31, 10.53, 2.34], "O67": [9.01, 10.67, 11.2], "Te69": [5.64, 11.36, 6.81], "Te70": [7.84, 6.07, 12.46], "Te71": [3.2, 7.58, 0.5], "Te72": [5.25, 7.46, 5.02], "Te73": [11.84, 11.05, 3.66], "Te74": [8.25, 11.07, 4.22], "Te76": [12.28, 7.29, 3.11], "Te78": [0.23, 5.84, 11.89], "Te84": [5.85, 4.81, 8.83], "Te86": [1.33, 3.6, 2.43], "Te87": [3.51, 4.45, 5.9], "Te88": [10.33, 9.5, 11.95], "Te90": [9.93, 9.11, 6.45], "Te91": [9.99, 3.48, 10.96], "Te92": [8.35, 7.69, 3.0], "Te94": [2.14, 5.76, 8.95], "Te97": [8.2, 7.26, 9.09], "Te99": [6.39, 9.82, 0.67], "V102": [2.18, 8.33, 5.5]}}, {"charge": "−2", "unpaired_electrons": 1, "carriers": "some trapped elsewhere in the film", "lowest_of_the_charges_tried_at_fermi_levels": "above 2.75 eV", "formation_energy_in_r2scan_ev": -0.59, "correction_included_in_hse06_ev": 0.37, "bonds_of_the_added_V": "O at 1.67, O at 1.92, O at 1.96, O at 1.98, O at 1.99, O at 2.54 Å", "atoms_with_most_spin": [{"atom": "V102", "spin": 0.98}], "trapped_pairs": [{"what": "a pair of electrons", "mainly_on": [{"atom": "Te100", "share": 0.47, "from_the_added_atom_angstrom": 4.2, "bonds": "O at 1.97, O at 2.13, O at 2.14 Å"}]}], "other_minima": [{"uncorrected_energy_over_this_in_hse06_ev": 0.38, "unpaired_electrons": 1}], "unpaired_electrons_tried_in_either_method": [1, 3], "starts": {"HSE06": 2, "r²SCAN": 21}, "largest_force_ev_per_angstrom": 0.039, "relaxed_positions_of_atoms_that_moved_over_0.15_angstrom": {"O1": [7.8, 8.44, 1.24], "O2": [6.6, 1.15, 7.69], "O3": [1.36, 6.94, 4.59], "O5": [7.48, 11.17, 1.67], "O7": [9.85, 4.46, 5.4], "O8": [5.44, 3.53, 10.13], "O10": [6.68, 6.99, 3.21], "O13": [5.92, 5.9, 5.59], "O14": [1.16, 7.91, 7.1], "O15": [2.33, 3.17, 5.18], "O16": [6.01, 5.94, 0.82], "O17": [2.26, 4.84, 7.24], "O18": [4.54, 8.28, 11.3], "O19": [0.23, 5.35, 8.68], "O20": [9.33, 1.91, 4.54], "O22": [4.58, 3.33, 6.89], "O23": [11.99, 5.43, 3.05], "O24": [10.06, 10.24, 3.66], "O26": [9.14, 8.8, 8.04], "O27": [10.89, 3.52, 7.77], "O29": [2.22, 6.69, 11.67], "O30": [4.33, 6.56, 3.48], "O31": [3.89, 4.74, 1.71], "O32": [3.37, 9.18, 4.24], "O33": [2.81, 2.26, 1.33], "O34": [7.68, 9.21, 4.02], "O35": [8.81, 10.56, 6.04], "O36": [11.44, 7.0, 0.87], "O37": [1.88, 7.22, 2.01], "O38": [3.61, 7.37, 6.01], "O39": [10.74, 8.4, 10.7], "O41": [11.15, 10.41, 7.28], "O42": [12.48, 9.73, 4.66], "O43": [6.34, 11.39, 5.18], "O44": [7.18, 6.85, 7.68], "O45": [1.87, 9.24, 12.0], "O46": [8.62, 6.88, 5.03], "O47": [5.38, 9.48, 2.28], "O49": [10.39, 5.08, 11.88], "O50": [0.22, 1.39, 5.8], "O51": [2.21, 10.24, 6.93], "O52": [6.88, 5.83, 10.08], "O54": [1.65, 0.47, 3.26], "O55": [8.58, 5.77, 1.87], "O56": [5.69, 9.59, 7.35], "O57": [9.75, 6.05, 7.4], "O58": [1.15, 4.3, 0.57], "O59": [4.35, 5.78, 8.82], "O61": [12.16, 10.4, 1.88], "O62": [11.82, 2.98, 10.75], "O63": [11.8, 2.72, 2.21], "O64": [7.8, 4.04, -0.17], "O65": [9.59, 2.1, -0.05], "O66": [3.03, 10.09, 1.51], "O67": [8.98, 10.64, 11.18], "Te69": [5.58, 11.37, 6.85], "Te70": [7.84, 6.1, 12.52], "Te71": [3.15, 7.72, 0.35], "Te73": [11.97, 11.23, 3.67], "Te74": [8.37, 11.03, 4.19], "Te76": [12.15, 7.28, 2.79], "Te78": [0.27, 5.83, 11.83], "Te80": [8.05, 5.34, 5.94], "Te81": [1.38, 10.71, 0.41], "Te82": [9.32, 3.52, 3.63], "Te84": [5.94, 4.79, 8.81], "Te86": [1.29, 3.52, 2.36], "Te87": [3.55, 4.42, 5.86], "Te90": [10.03, 9.16, 6.46], "Te91": [9.99, 3.49, 10.9], "Te92": [8.41, 7.67, 3.11], "Te95": [10.6, 1.61, 7.14], "Te96": [3.71, 10.69, 3.16], "Te98": [8.2, 11.2, 9.35], "Te99": [6.51, 9.78, 0.86], "Te100": [2.15, 1.28, 6.19], "V102": [2.04, 8.26, 5.35]}}]}